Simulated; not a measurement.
{"formula": "BeSe", "space_group": "F-43m", "property": "barrier to an ion's migration", "of": {"ion": "Be", "charge": 2, "mechanism": "interstitial", "path": "the easiest"}, "method": {"name": "HSE06 in a supercell, on paths from nudged elastic bands in the learned potential PET-MAD", "program": "The DFT code, with UPET 0.3.1 and ASE 3.30 for the paths", "known_error": "In our tests on 21 barriers of charged defects in insulators, nearly all of them vacancies, HSE06 missed the measured one by 0.16 eV on average and was too low in 17, where r²SCAN missed by 0.13 eV."}, "notes": ["The barrier is the least energy, above the lowest form of one isolated interstitial, at which the hops that were found join into an endless path. The energy to make the interstitial, its binding to other defects, and zero-point motion are left out.", "The potential's own values, the hops' lengths and the size corrections come from structures that the learned potential PET-MAD relaxed and DFT didn't. The potential was trained on r²SCAN, and has no notion of charge.", "Each energy has its own size correction, for the strain between the defect and its periodic copies, which the potential finds in a cell of 324 atoms.", "HSE06 samples the supercell's whole zone with one special k-point.", "Fixed settings of the search for hops, unless a run says otherwise: BFGS relaxes the defect's forms to 0.015 eV/Å or for 150 steps, whichever comes first. A band starts with 5 to 9 images between its ends, and has springs of 1 eV/Å² and the improved tangent. FIRE moves it to 0.3 eV/Å or for 25 steps, and then, with its top image climbing and looser limits for the others, to 0.04 eV/Å or for 80 steps. A band that passes a resting place is split there. A top image that hasn't settled is then moved on its own, by BFGS. A hop is given up if its ends relax to other places, if over 0.12 eV/Å is left on its top image, or if an atom jumps over 2.2 Å between images. In a larger cell BFGS relaxes each form and saddle to 0.01 eV/Å or for 110 steps, with a saddle kept from moving along its band. Any band still running 120 minutes into the search is stopped, and so is any relaxation at 180 minutes.", "Fixed settings of DFT's correction of a hop: it takes up to 10 quasi-Newton steps, which start from the potential's force constants and move no atom over 0.2 Å. They end once the next is predicted to change the energy by under 0.02 eV, or 0.06 after the last that is allowed, and that change is added. A saddle whose first forces reach 0.15 eV/Å (rms) is also tested by a step off it, if any step is left. HSE06 takes its own such steps after the semilocal functional's, from that one's geometry and force constants wherever it has settled the cell.", "The remaining notes are on the crystal's structure and ground state.", "The gap in r²SCAN is typically 20 to 30% too narrow, by our tests."], "caution": "Some of these results are doubtful; see the notes after them.", "values": {"barrier_eV": 0.6, "path_crosses_the_crystal": "in all three directions", "hops_calculated_in_DFT": [{"between": "form A and form B", "length_Å": 2.22, "direction": "along ⟨111⟩", "saddle_above_the_lowest_form_eV": 0.6}], "energy_above_the_lowest_form_eV": {"form A": 0.0, "form B": 0.59}, "neighbours_of_the_moving_ion": {"at_the_limiting_saddle": "3 Se at 2.28 Å and 3 Be at 2.30 Å", "nearest_other_atom_there": "Be at 2.81 Å", "nearest_Se_there_had_they_not_moved": "2.31 Å"}, "size_correction_in_the_barrier_eV": 0.08, "by_the_learned_potential_alone": {"barrier_eV": 0.73, "energies_along_the_limiting_hop_without_size_correction_eV": [0.0, 0.25, 0.53, 0.62, 0.65, 0.65, 0.63], "limiting_hop_bows_by_Å": 0.0}}, "structure": {"cell": {"a": 5.162}, "sites": [["Be", "4a", 0, 0, 0], ["Se", "4c", 0.25, 0.25, 0.25]], "relaxed_in": "r²SCAN", "starting_structure": "a calculated one from the Materials Project"}, "ground_state": {"method": "r²SCAN", "program": "dft", "energy_above_hull_meV_per_atom": 0, "magnetic_order": "none"}, "notes_on_the_results": {"notes": ["The supercell has 54 atoms and repeats every 11.0 Å, with the crystal's lattice held. The interstitial is made by adding Be²⁺, against a uniform background charge, so no polaron goes with it. The lattice is r²SCAN's, and HSE06's own could give another barrier. The potential has no notion of charge, so its own energies may be those of another charge.", "As the potential relaxes it, without DFT, the interstitial can rest in several forms. Form A is at (0.00, 0.00, 0.50), with 4 Se at 2.21 Å and 6 Be at 2.68 Å. Form B, which is 0.72 eV higher, is at (0.25, 0.25, 0.75), with 6 Se at 2.54 Å and 4 Be at 2.36 Å.", "For the interstitial, DFT's energy is that of a structure which the potential relaxed and DFT didn't, since DFT's forces on it were already small.", "For comparison, r²SCAN by the DFT code puts the limiting saddle 0.64 eV above the same form of the interstitial, with the same correction for the cell's size, where HSE06 has 0.60. The semilocal functional's forces were already small for the interstitial, which it left as the potential had relaxed it.", "On the interstitial as the potential had relaxed it, HSE06 found forces of 0.10 eV/Å (rms), so small that the gain from relaxing was only estimated. On the saddle as r²SCAN had relaxed it, HSE06 found forces of 0.03 eV/Å (rms), so small that the gain from relaxing was only estimated.", "In the supercell the potential has 0.65 eV for the saddle that limits its own easiest path, and on the same structures, with no atom moved, a second potential, PET-OMat, has 0.15 eV.", "The search follows a limited number of forms and hops, and can miss a lower path. Of 2 candidate hops, 1 was followed to a saddle."]}, "run_times": {"this_property": ["HSE06 single point, 4 runs: from 4 s (2 atoms, 5×5×5 k-mesh) to 31 s (55 atoms, 1 k-point, charged cell) on 16 vCPUs (AMD EPYC), summing to 93 s.", "r²SCAN single point, 6 runs: from 2 s (2 atoms, 5×5×5 k-mesh) to 10 s (55 atoms, 1 k-point, charged cell) on 4 vCPUs (AMD EPYC), summing to 48 s.", "The learned potential PET-MAD, relaxations and nudged elastic bands for an interstitial's hops (55 atoms, at least 1 path, minima and saddles relaxed again with 325 atoms): 98 s on 16 vCPUs (AMD EPYC).", "The learned potential PET-MAD, finite-difference Hessian to precondition DFT's steps, 3 runs (55 atoms): 33 to 77 s each on 4 vCPUs, summing to 3.1 min.", "Together these used 67 vCPU-minutes."]}}